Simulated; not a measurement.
{"formula": "Ca5FeSi6O18", "space_group": "P-1", "property": "lattice thermal conductivity", "of": {"temperature_K": 600}, "method": {"name": "the phonons' Boltzmann equation with three-phonon, four-phonon and isotope scattering but none by spins, and wave-like tunnelling between branches, on forces from r²SCAN+U", "program": "The DFT code, phono3py 4.13 and FourPhonon 1.3, with our own scripts for the force constants", "known_error": "In our test of r²SCAN near 300 K on 7 crystals with such strongly damped phonons, it was typically a factor of 1.4 from the measured value, and mostly too low. None of those was a metal or a magnet, or held hydrogen."}, "notes": ["The crystal is taken as perfectly ordered, and any mixing of its elements on one kind of site, as in a solid solution, would usually lower the conductivity, and greatly if their masses differ widely.", "The conductivity is a mean over directions, for the perfect lattice as it is at 0 K, whether or not that survives to this temperature.", "The force constants were fitted to the forces in 142 randomly displaced supercells, with Born charges found by perturbation theory with PBEsol+U, on the crystal as relaxed in that, with a U of 3.5 eV on Fe.", "The forces are those of the ferromagnetic state that was calculated, at 0 K. Heat that the spins carry is left out, and so is their scattering of phonons. That scattering would lower the lattice's part, above all where the spins are disordered. In our test at 300 K, MnF₂, MnO and MnTe, and NiO and Fe₂O₃ with a U, came out at 0.7 to 1.4 times their measured conductivities, but Cr₂O₃ at 3.4 times.", "The strongest bonds set the cubic forces' share, which says little of a loosely held atom.", "The carriers' medians are weighted by the heat that each mode carries, and that of the free path needn't be the product of the other two. These medians follow whichever modes still carry the heat, so more scattering can raise them.", "Branches are counted from the lowest at each wavevector.", "The phonons' mesh has 175 wavevectors, and a listed mode's share of the heat is that of all its equivalent wavevectors together. The modes nearest Γ also stand for the longer waves that the mesh misses, so their shares, and those of the lowest frequencies, depend on the mesh. The four-phonon rates are sampled at random, so the lifetime and share of a mode that is scattered mostly that way can be far off.", "Tunnelling between branches is in the conductivity, and is left out of the shares of the heat and of the medians.", "The grains' walls are taken to scatter every phonon. The values by axis within one grain have the bulk crystal's tunnelling.", "An element's sites are numbered in the order in which the structure lists them.", "The heat capacity and the diffusivity too are the vibrations' alone.", "Wavevectors q are in the reciprocal axes of the conventional cell.", "The remaining notes are on the crystal's structure and ground state.", "In our tests on oxides, the gap in r²SCAN with a U missed measured ones by 0.5 eV on average, and was about as often too wide as too narrow.", "r²SCAN+U can choose the wrong magnetic order, or give one to a crystal that really has none."], "caution": "Some of these results are doubtful; see the notes after them.", "structure": {"cell": {"a": 7.253, "b": 7.854, "c": 7.865, "alpha": 88.86, "beta": 62.75, "gamma": 76.49}, "sites": [["Ca", "1a", 0, 0, 0], ["Ca", "2i", 0.2051, 0.7012, 0.2544], ["Ca", "2i", 0.3087, 0.3003, 0.7491], ["Fe", "1d", 0.5, 0, 0], ["Si", "2i", 0.0335, 0.3104, 0.2268], ["Si", "2i", 0.2494, 0.1026, 0.4546], ["Si", "2i", 0.4109, 0.6936, 0.7633], ["O", "2i", 0.0221, 0.5146, 0.2114], ["O", "2i", 0.0619, 0.2365, 0.4134], ["O", "2i", 0.1319, 0.0997, 0.6846], ["O", "2i", 0.1934, 0.7268, 0.7391], ["O", "2i", 0.2143, 0.1808, 0.0368], ["O", "2i", 0.3423, 0.8112, 0.9589], ["O", "2i", 0.3622, 0.9275, 0.307], ["O", "2i", 0.4245, 0.2207, 0.4201], ["O", "2i", 0.4938, 0.5126, 0.2473]], "relaxed_in": "r²SCAN+U (U = 2.5 eV on Fe)", "starting_structure": "a calculated one from the Open Quantum Materials Database"}, "values": {"conductivity_W_per_m_K": 2.1, "conductivity_by_axis_W_per_m_K": {"a": 2.9, "b": 1.8, "c": 2.0}, "principal_conductivities_W_per_m_K": [1.7, 1.8, 2.9], "isotopically_pure_conductivity_W_per_m_K": 2.1, "conductivity_in_100_nm_grains_W_per_m_K": 2.0, "conductivity_by_axis_within_one_100_nm_grain_W_per_m_K": {"a": 2.7, "b": 1.6, "c": 1.8}, "frequency_below_which_heat_is_carried_in_100_nm_grains_cm-1": {"50%": 74, "90%": 525}, "percent_of_heat_by_the_lowest_three_branches_in_100_nm_grains": 61, "lattice_thermal_diffusivity_mm2_per_s": 0.75, "isochoric_heat_capacity_MJ_per_m3_K": 2.84, "heat_carriers": {"median_free_path_nm": 11, "median_speed_km_per_s": 3.8, "median_lifetime_ps": 2.5, "percent_of_heat_capacity_that_carries_half_the_heat": 0.4}, "frequency_below_which_heat_is_carried_cm-1": {"50%": 66, "90%": 503}, "percent_of_heat_by_frequency_cm-1": {"0 to 100": 67, "100 to 200": 12, "200 to 300": 6, "300 to 400": 2, "400 to 500": 4, "500 to 600": 3, "600 to 700": 2, "700 to 800": 1, "over 800": 5}, "percent_of_heat_by_branch": {"1": 25, "2": 23, "3": 18, "4": 1, "5": 1, "6": 1, "7 to 90": 31}, "modes_that_carry_the_most_heat": [{"branch": 3, "at": "q = (1/7, 0, 0)", "equivalent_wavevectors": 2, "frequency_cm-1": 62, "speed_km_per_s": 8.0, "lifetime_ps": 4.6, "percent_of_heat": 4.6}, {"branch": 3, "at": "q = (1/7, 0, 1/5)", "equivalent_wavevectors": 2, "frequency_cm-1": 66, "speed_km_per_s": 7.0, "lifetime_ps": 4.1, "percent_of_heat": 3.8}, {"branch": 1, "at": "q = (1/7, 0, 0)", "equivalent_wavevectors": 2, "frequency_cm-1": 33, "speed_km_per_s": 4.5, "lifetime_ps": 10, "percent_of_heat": 3.3}, {"branch": 2, "at": "q = (1/7, 1/5, 0)", "equivalent_wavevectors": 2, "frequency_cm-1": 43, "speed_km_per_s": 4.1, "lifetime_ps": 10, "percent_of_heat": 3.1}, {"branch": 2, "at": "q = (0, 0, 1/5)", "equivalent_wavevectors": 2, "frequency_cm-1": 36, "speed_km_per_s": 3.5, "lifetime_ps": 13, "percent_of_heat": 3.0}, {"branch": 3, "at": "q = (0, 1/5, 0)", "equivalent_wavevectors": 2, "frequency_cm-1": 65, "speed_km_per_s": 6.7, "lifetime_ps": 3.3, "percent_of_heat": 2.9}, {"branch": 1, "at": "q = (0, 0, 1/5)", "equivalent_wavevectors": 2, "frequency_cm-1": 32, "speed_km_per_s": 3.9, "lifetime_ps": 8.2, "percent_of_heat": 2.4}, {"branch": 1, "at": "q = (1/7, 1/5, 0)", "equivalent_wavevectors": 2, "frequency_cm-1": 39, "speed_km_per_s": 4.5, "lifetime_ps": 5.4, "percent_of_heat": 2.0}], "heat_capacity_weighted_anharmonic_linewidth_percent_of_frequency": 6.5, "cubic_forces_at_classical_thermal_displacements_percent_of_harmonic": 19, "four_phonon_percent_of_heat_carrying_phonons_scattering": 19, "tunnelling_percent_of_conductivity": 44}, "ground_state": {"method": "r²SCAN+U", "program": "dft", "energy_above_hull_meV_per_atom": 1, "magnetic_order": "ferromagnetic", "kind_of_order_is_decided_in_this_method": false}, "notes_on_the_results": {"notes": ["The direction of the lowest principal value lies 40° from b.", "The conductivity would be 18% higher without four-phonon scattering, and unchanged in the relaxation-time approximation.", "Our own correction for the longest sound waves, which phono3py's mesh samples poorly, gives 11% of the conductivity.", "Tunnelling isn't calculated again for the mean values without four-phonon scattering, with one isotope of each element and in grains, but is held at 0.93 W/(m K).", "By the fitted force constants, the lowest optical mode at Γ is 96 cm⁻¹, with 60% of its kinetic energy on O (16% on O1 and 14% on O2), 21% on Ca (13% on Ca3) and 20% on Si; and the lowest mode of the waves that double the cell, at q = (0, 1/2, 0), is 43 cm⁻¹, with 38% of its kinetic energy on O, 35% on Ca (17% on Ca3 and 13% on Ca2) and 18% on Si.", "At 600 K its phonons are strongly damped. Heat then also shifts their frequencies, which is left out, and can change the value by a third or more.", "A separate calculation of its harmonic spectrum, by frozen waves, found no imaginary mode at its own wavevectors.", "The remaining notes are on the crystal's structure and ground state.", "The magnetic order is undecided, since the lowest states are too close to rank with confidence. The spins lie 7.3 Å or more apart and hardly couple, so they would be paramagnetic at all but the lowest temperatures."]}, "run_times": {"this_property": ["Drawing of randomly displaced supercells: 7 s on 4 vCPUs (AMD EPYC).", "r²SCAN+U single point, 146 runs (spin-polarised): from 22 s (90 atoms, 2 k-points) to 4.1 min (150 atoms, 4 k-points) on 16 vCPUs (AMD EPYC), summing to 2.8 h.", "PBEsol+U single point, 3 runs (30 atoms, spin-polarised): from 10 s (36 k-points) to 36 s (120 k-points) on 16 vCPUs (AMD EPYC), summing to 62 s.", "PBEsol+U search for the lowest filling of the orbitals (30 atoms, 8 k-points, spin-polarised, light settings): 27 s on 4 vCPUs (AMD EPYC).", "PBEsol+U relaxation (30 atoms, 36 k-points, spin-polarised, 6 steps): 29 s on 16 vCPUs (AMD EPYC).", "PBEsol+U single point with band energies, 2 runs (30 atoms, 120 k-points, spin-polarised): 39 s (bands at 30 k-points) and 1.9 min (bands at 132 k-points) on 16 vCPUs (AMD EPYC).", "PBEsol+U DFPT permittivity and Born charges with their ground state (30 atoms, 36 k-points, spin-polarised): 4.5 min on 16 vCPUs (AMD EPYC).", "phono3py and FourPhonon, phonon Boltzmann transport with three-phonon scattering and randomly sampled four-phonon processes, after a fit of force constants to given forces (30 atoms, 175 three-phonon q-points): 26 min on 32 vCPUs (AMD EPYC).", "Together these used 61 vCPU-hours."]}}